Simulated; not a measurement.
{"formula": "YSc3Ni4", "space_group": "R-3m", "property": "electric field gradients and quadrupole couplings", "method": {"name": "r²SCAN", "program": "our DFT code", "known_error": "In our tests on 74 crystals, 83 quadrupole couplings of various elements lay typically 10% from the measured ones, and within 25% four times in five, though small ones can be far off."}, "notes": ["The gradients are for atoms at rest. Vzz is the tensor's principal value of largest size. A coupling is the size of eQVzz/h, for the isotope's tabulated quadrupole moment Q (Stone, IAEA, INDC(NDS)-0833, 2021). A site's number counts its element's sites in the structure's order."], "caution": "Some of these results are doubtful; see the notes after them.", "values": {"sites": {"Y": {"Vzz_1e21_V_per_m2": -2.56, "asymmetry": 0.0}, "Sc1": {"Vzz_1e21_V_per_m2": -0.67, "asymmetry": 0.0, "Vzz_axis": "along c (towards a neighbouring Ni)", "isotope": "45Sc", "quadrupole_coupling_size_MHz": 3.56, "highest_NQR_line_MHz": 0.763}, "Sc2": {"Vzz_1e21_V_per_m2": 1.6, "asymmetry": 0.0, "Vzz_axis": "along c (towards a neighbouring Ni)", "isotope": "45Sc", "quadrupole_coupling_size_MHz": 8.51, "highest_NQR_line_MHz": 1.82}, "Ni1": {"Vzz_1e21_V_per_m2": 0.37, "asymmetry": 0.0, "isotope": "61Ni", "quadrupole_coupling_size_MHz": 1.45, "highest_NQR_line_MHz": 0.727}, "Ni2": {"Vzz_1e21_V_per_m2": -0.6, "asymmetry": 0.0, "isotope": "61Ni", "quadrupole_coupling_size_MHz": 2.34, "highest_NQR_line_MHz": 1.17}}}, "structure": {"cell": {"a": 4.479, "c": 22.879}, "sites": [["Y", "3a", 0, 0, 0], ["Sc", "3b", 0, 0, 0.5], ["Sc", "6c", 0, 0, 0.246], ["Ni", "6c", 0, 0, 0.1274], ["Ni", "6c", 0, 0, 0.3872]], "relaxed_in": "r²SCAN", "starting_structure": "a calculated one from the Alexandria database"}, "ground_state": {"method": "r²SCAN", "program": "our DFT code", "energy_above_hull_meV_per_atom": 33, "magnetic_order": "none"}, "notes_on_the_results": {"notes": ["The gradient at Ni1 and Ni2 is less sure than the known error says. In our repeats of gradients over 0.3 × 10²¹ V/m² that passed our other checks, our DFT code's and VASP's sizes differed by over a quarter at 17 of 48 sites of Ni and 12 of 44 of Ir, against 4% of all others.", "At Y, Ni1 and Ni2, a coarser mesh of k-points may change the gradient by up to a quarter, or by 0.04 × 10²¹ V/m² where it is small."]}, "run_times": {"this_property": ["Our DFT code, r²SCAN single point with electric field gradients (8 atoms, 2,916 k-points): 24 s on 16 vCPUs (AMD EPYC).", "Our DFT code, r²SCAN single point with electric field gradients (8 atoms, 1,372 k-points): 27 s on 4 vCPUs (AMD EPYC).", "Together these used 8.2 vCPU-minutes."]}}